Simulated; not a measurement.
{"formula": "Cs2I4O11", "space_group": "P2_1/c", "property": "point defect", "of": {"defect": "K on Cs's site", "site": ["Cs", "4e", 0.37, 0.2474, 0.4288]}, "method": {"name": "HSE06 supercell at one k-point, with the atoms held where r²SCAN left them after a search in PBEsol, and corrected for its size", "program": "VASP 6.6.1, with our DFT code for the band gap and the permittivities, and pydefect 0.10.1 for the correction"}, "notes": ["An electron that might trap itself beside it wasn't sought.", "The remaining notes are on the crystal's structure and ground state.", "The gap in r²SCAN is typically 20 to 30% too narrow, by our tests."], "caution": "Some of these results are doubtful; see the notes after them.", "structure": {"cell": {"a": 12.818, "b": 7.474, "c": 16.241, "beta": 121.85}, "sites": [["Cs", "4e", 0.1247, 0.2459, 0.0606], ["Cs", "4e", 0.37, 0.2474, 0.4288], ["I", "4e", 0.009, 0.5166, 0.2343], ["I", "4e", 0.2324, 0.7207, 0.731], ["I", "4e", 0.27, 0.7232, 0.4953], ["I", "4e", 0.4929, 0.037, 0.738], ["O", "4e", 0.0613, 0.7455, 0.7202], ["O", "4e", 0.0776, 0.5317, 0.8936], ["O", "4e", 0.1074, 0.1147, 0.2501], ["O", "4e", 0.1583, 0.6781, 0.6033], ["O", "4e", 0.1635, 0.548, 0.4208], ["O", "4e", 0.2371, 0.5387, 0.2347], ["O", "4e", 0.3286, 0.7066, 0.9201], ["O", "4e", 0.3867, 0.1142, 0.2433], ["O", "4e", 0.3975, 0.0349, 0.6078], ["O", "4e", 0.3979, 0.5791, 0.5774], ["O", "4e", 0.4109, 0.7452, 0.7521]], "relaxed_in": "r²SCAN", "starting_structure": "a measured one from the Crystallography Open Database"}, "values": {"stable_charges": null, "transition_levels": null}, "ground_state": {"method": "r²SCAN", "program": "our DFT code", "energy_above_hull_meV_per_atom": 0, "magnetic_order": "none"}, "notes_on_the_results": {"notes": ["Charges from +2 to −2 were calculated, in a supercell of 136 atoms whose images lie 14.8 Å apart. There, at one mean-value k-point, away from Γ, VASP relaxed 20 defect structures with PBEsol, and then, with r²SCAN, the best at each charge that the defect held. A relaxation stops, often at its first step in the second functional, once it is predicted to gain under 4 meV more in the first or 8 meV in the second, and that gain is counted. One that runs out of steps may have up to 50 meV left. The size correction (after Kumagai and Oba) uses a static permittivity of 9 to 34 by axis. Of two sites it is on the one that is lowest at a charge of 0, by 0.00 eV in PBEsol. Its other charges were started only there, and on another site its levels may differ.", "VASP then ran HSE06 on five of the defect's structures and on the perfect cell, with the atoms held. Those are the states that were stable in r²SCAN or might become so, and the hybrid hasn't tested any other charge. The valence-band top is the perfect cell's highest level, moved by r²SCAN's step from its k-point to the true top, and the gap of 4.3 eV is HSE06's by our DFT code. These values leave out spin–orbit coupling, which narrows the ground state's gap by 0.07 eV.", "Its levels in HSE06 aren't settled, since the study in r²SCAN, with self-interaction taken out, traps a hole on it, and the hybrid binds it less than that study does, and by under 0.6 eV if at all, on a structure from that study.", "Counting from the valence-band top, the study from r²SCAN's energies, in the same gap, has (+1/0) at 0.76 eV; (0/−2) at 3.02 eV. That study's energy at a charge of +1 isn't plain r²SCAN's, whose self-interaction tends to spread a carrier. The trapped hole's energy is taken from its orbital, as calculated in the same structure without that carrier. Not all of that study's levels are settled.", "These further numbers aren't settled. By HSE06's own states, at +2, +1, 0, −1 and −2, the metastable (+1/0) lies 0.14 eV above the valence-band top, (+2/0) lies 0.20 eV above the valence-band top and (0/−2) lies 1.33 eV below the conduction-band bottom."], "on_the_method": {"known_error": "This sort of defect wasn't checked systematically, but donors' levels deeper than 0.1 eV were 0.3 eV from measured ones on average, and anion vacancies' 0.5 eV."}}, "run_times": {"this_property": ["Our DFT code, r²SCAN single point (68 atoms, 12 k-points): 31 s on 16 vCPUs (Intel Xeon).", "Our DFT code, HSE06 single point with band energies (68 atoms, 4 k-points, bands at 2 k-points): 6.9 min on 32 vCPUs (Intel Xeon).", "Our DFT code, r²SCAN single point with band energies (68 atoms, 16 k-points, bands at 4 k-points): 35 s on 16 vCPUs (Intel Xeon).", "Our DFT code, r²SCAN DFPT Γ-point phonons, permittivity and Born charges with their ground state (68 atoms, 12 k-points, further k-points of its own for the field's response): 17 min on 16 vCPUs (Intel Xeon).", "pydefect, finite-size charge corrections, 28 runs: 2 to 3 s each on 4 vCPUs, summing to 74 s.", "Its runs, timed or not, include those on the perfect crystal, and the semilocal search for the defect's structures."]}}